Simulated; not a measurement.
{"formula": "FeAs2O6", "space_group": "C2/m", "property": "altermagnetism and spin splitting", "method": {"name": "r²SCAN+U (U = 2.5 eV on Fe)", "program": "dft", "known_error": "Its classing of a given order agreed with a second analysis for all 137 antiferromagnets in our tests, so it is as sure as the calculated order and structure."}, "notes": ["In the calculated order, spins are opposed in all of the Fe–Fe pairs at 4.60 Å and in none at 4.79 Å. The real crystal's pattern can be another.", "The remaining notes are on the crystal's structure and ground state.", "In our tests on oxides, the gap in r²SCAN with a U missed measured ones by 0.5 eV on average, and was about as often too wide as too narrow.", "r²SCAN+U can choose the wrong magnetic order, or give one to a crystal that really has none.", "With a U, an order of the d orbitals can distort a crystal far more than it really does."], "caution": "The crystal's structure or ground state is in some doubt; see the notes after the results.", "structure": {"cell": {"a": 4.809, "b": 8.278, "c": 4.603, "beta": 90.14}, "sites": [["Fe", "2a", 0, 0, 0], ["As", "4h", 0, 0.3331, 0.5], ["O", "4i", 0.3658, 0, 0.2795], ["O", "8j", 0.1831, 0.1822, 0.7195]], "relaxed_in": "r²SCAN+U (U = 2.5 eV on Fe)", "starting_structure": "a calculated one, made by putting other elements into a structure from the Materials Project or the Crystallography Open Database and relaxing it with the learned potential PET-OMat"}, "values": {"is_altermagnet": false, "largest_spin_moment_within_a_sphere_μB": 3.55}, "ground_state": {"method": "r²SCAN+U", "program": "dft", "energy_above_hull_meV_per_atom": 0, "magnetic_order": "antiferromagnetic"}, "notes_on_the_results": {"notes": ["It isn't an altermagnet, since a translation takes one spin's atoms to the other's, which makes the two spins' bands the same at every k-point. None of the orders that were searched is one.", "The remaining notes are on the crystal's structure and ground state.", "The crystal's structure is within 0.1 Å of space group P-31m.", "The crystal's relaxation began in space group P-31m with 9 atoms in the primitive cell, and didn't keep that symmetry.", "Learned potentials relaxed some other structures of this formula and put them higher, and DFT didn't calculate them, so one may still be lower."]}}